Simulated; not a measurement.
{"formula": "Y6SnSi2", "space_group": "Immm", "property": "electric field gradients and quadrupole couplings", "method": {"name": "r²SCAN", "program": "dft", "known_error": "These runs use the DFT code's usual PAW data, as the ground state did."}, "notes": ["The gradients are for atoms at rest. Vzz is the tensor's principal value of largest size. A site's number counts its element's sites in the structure's order.", "Spin–orbit coupling is left out, which can move the gradients at and beside Sn. In our tests it moved some heavy elements' by next to nothing, and Bi's in Bi₂Se₃ by over half."], "caution": "Some of these results are doubtful; see the notes after them.", "structure": {"cell": {"a": 9.501, "b": 9.692, "c": 10.346}, "sites": [["Y", "8l", 0, 0.2043, 0.2395], ["Y", "8m", 0.2965, 0, 0.321], ["Y", "8n", 0.2776, 0.1845, 0], ["Sn", "2a", 0, 0, 0], ["Sn", "2c", 0.5, 0.5, 0], ["Si", "4g", 0, 0.372, 0], ["Si", "4j", 0.5, 0, 0.1153]], "relaxed_in": "r²SCAN", "starting_structure": "a calculated one from the Alexandria database"}, "values": {"sites": {"Y1": {"Vzz_1e21_V_per_m2": -3.12, "asymmetry": 0.9}, "Y2": {"Vzz_1e21_V_per_m2": 3.79, "asymmetry": 0.59}, "Y3": {"Vzz_1e21_V_per_m2": -4.52, "asymmetry": 0.42}, "Sn1": {"Vzz_1e21_V_per_m2": -8.08, "asymmetry": 0.71}, "Sn2": {"Vzz_1e21_V_per_m2": -8.6, "asymmetry": 0.81}, "Si1": {"Vzz_1e21_V_per_m2": 3.25, "asymmetry": 0.46, "Vzz_axis": "along b (towards a neighbouring Si)"}, "Si2": {"Vzz_1e21_V_per_m2": -2.39, "asymmetry": 0.39, "Vzz_axis": "along a"}}}, "ground_state": {"method": "r²SCAN", "program": "dft", "energy_above_hull_meV_per_atom": 46, "magnetic_order": "ferrimagnetic", "kind_of_order_is_decided_in_this_method": false}, "notes_on_the_results": {"notes": ["By Löwdin's projections in the DFT code, Si1's p orbital along the axis of Vzz holds 0.91 electrons, and the two across it 1.14 each on average; Si2's p orbital along the axis of Vzz holds 1.17 electrons, and the two across it 1.04 each on average. These counts move charge from anions to cations, so they compare only between sites with like neighbours, and to about 0.03 electron. In our tests such counts followed large changes of a gradient, but not always those of about 10%.", "At Y1, Y2, Y3, Sn1 and Sn2, a coarser mesh of k-points may change the gradient by up to a quarter, or by 0.04 × 10²¹ V/m² where it is small.", "The gradients are those of the magnetic state, whose order, uneven filling of the orbitals or slight distortion can give a site a gradient or an asymmetry that the structure's symmetry forbids. Where it makes a site's atoms differ, the largest is given. Vzz runs from +3.57 to +3.79 at Y2.", "Where the asymmetry is near 1, Vzz's sign and axis say little.", "The remaining notes are on the crystal's structure and ground state.", "The magnetic order is undecided, since the lowest states are too close to rank with confidence. DFT often gives a metal weak moments that the real one lacks, so this one's may not be real."]}, "run_times": {"this_property": ["r²SCAN single point with electric field gradients (36 atoms, 108 k-points, spin-polarised): 8.9 min on 16 vCPUs (Intel Xeon).", "r²SCAN single point with electric field gradients on a coarser k-mesh as a check (36 atoms, 64 k-points, spin-polarised): 2.8 min on 16 vCPUs (Intel Xeon).", "r²SCAN single point, 2 runs (36 atoms, 108 k-points, spin-polarised): 4.7 to 14 min each on 16 vCPUs (AMD EPYC).", "Together these used 8.2 vCPU-hours."]}}